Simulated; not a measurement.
{"material": "amorphous SiO₂/largely crystalline HfO₂ with an oxide layer of 50% Nb and 50% Sc", "family": "dipole layers between amorphous silica and largely crystalline hafnia", "design": {"dopant": "Sc", "codopant": "Nb", "share": 50}, "added_cations_1e14_per_cm2": {"Nb": 3.63, "Sc": 3.63}, "method": "Learned potentials made this structure. NEP89 quenched the two films, and PET-MAD relaxed them, and then, with every mass set to 25 u, melted the middle of the stack at 5000 K, held it at 3200 K for 4.5 ps, cooled it to 1400 K in 9 ps and then to 100 K, and relaxed it. r²SCAN at 500 eV (PAW, Γ point, dipole correction) then relaxed it for up to 12 steps, towards 0.12 eV/Å. Atoms tagged 0 stayed where the potentials put them, and those tagged 2 moved as one body. The undoped stacks' and crystalline oxides' values were calculated beforehand in the DFT code, with the same PAW files. A threshold shift is the vacuum step of a blank, which is the same stack with a layer of HfO₂, less this stack's.", "check_against_measurements": "This method missed its check: for six elements, differences between mean shifts were 0.32 V off, where 0.25 was allowed and predicting no change gives 0.44. That supports a large change's direction, and not its size. The other quantities are unchecked. No measured shift was compared for Nb. Measured with Sc alone, in other stacks: −0.05 V for a whole film of its oxide, with fixed charge taken out (Adachi et al., ECS Transactions 11(4), 157, 2007).", "limits": "There is no silicon channel, gate metal or fixed charge, and the layer was put at the interface by hand. The potentials have no explicit long-range electrostatics. PET-MAD's energies favour large dipoles more than r²SCAN's do, so it probably exaggerates differences between layers. The slab's free faces can set its gap. The melt's height is fixed by an assumed volume for each oxide, which the added thickness mostly repeats.", "note": "This is one small glass. Its step scatters from glass to glass by 0.6 to 1.2 V, depending on the layer, so only the mean of many is a prediction. A state's shares are as the DFT code divides it among the atoms, and another division would give other shares.", "zero_of_the_shifts": "The blank only adds HfO₂ to HfO₂, which should shift nothing, yet its vacuum step lies 0.26 ± 0.05 V from that of the stack with no layer, for an unknown cause. So the zero of these shifts is unsure by about that much, and those from the blank were mostly more negative than the measured ones. This layer's mean shift is negative from the blank and positive from the stack with no layer, so the calculation doesn't show which way it moves a threshold.", "threshold_shift_of_all_cells_V": {"mean": -0.1, "standard_error": 0.065, "cells": 128, "mean_from_the_stack_with_no_layer": 0.164}, "r2SCAN": {"vacuum_step_hafnia_less_silica_eV": -0.93, "slab_gap_eV": 3.277, "highest_filled_state_shares": {"O": 0.94, "Si": 0.0, "Hf": 0.05, "Nb": 0.0, "Sc": 0.0}, "lowest_empty_state_shares": {"O": 0.34, "Si": 0.01, "Hf": 0.05, "Nb": 0.58, "Sc": 0.03}, "threshold_shift_V": -0.693, "largest_force_left_eV_per_angstrom": 0.115, "dopants": {"Nb": {"effective_coordination_number": 4.28, "oxygen_bond_angstrom": 1.897, "share_of_its_oxygens_on_Si": 0.22, "share_of_its_oxygens_on_Hf": 0.5}, "Sc": {"effective_coordination_number": 4.04, "oxygen_bond_angstrom": 2.011, "share_of_its_oxygens_on_Si": 0.19, "share_of_its_oxygens_on_Hf": 0.38}}, "Si_O_Si_bridges": 45, "oxygens_on_one_Si": 6, "O_O_bonds": 0}, "structure_from_the_learned_potentials": {"cell_angstrom": [10.5, 10.5, 29.0], "elements": "O Si O Si O O O Si Si Si Si O O O O O O O Si O O O O O O O O Si Si O O O Si Si Si Si O O O O O Si O Si Si O O Si O O O Si Si Si O O Si O O O O O O O O O O Si Si O O Si O O O O Hf O Hf O Hf O O O O O O O Hf O O O O Hf O Hf Hf Hf Hf Hf O O O O O O O O Hf Hf O O O O O O O O Hf Hf O O Hf O Hf O O Hf O Hf O Hf O O Hf O Hf O Hf Hf O Hf O O O Nb O O O O Sc O O O Nb Sc Nb O O O Nb O Sc Sc O O O O", "tags": "111000110111011110001100110111010010110011110001111000000001000001000001122112111111121221121221221122221211112111222112122222222112112122121122111111111111111111111111", "positions_angstrom": [[8.083, 5.415, 11.946], [2.936, 10.077, 12.066], [6.205, 2.722, 9.291], [8.991, 2.382, 6.273], [5.299, 9.043, 7.172], [9.316, 6.219, 5.187], [7.196, 1.075, 14.961], [8.004, 0.235, 11.39], [4.609, 7.704, 7.755], [2.017, 4.989, 11.237], [4.998, 3.331, 10.139], [1.756, 9.859, 13.235], [9.418, 9.768, 7.534], [10.258, 0.347, 14.951], [7.017, 5.484, 9.643], [2.75, 6.44, 11.031], [4.441, 4.789, 9.566], [3.86, 3.095, 8.06], [1.38, 1.75, 6.632], [6.755, 5.609, 5.179], [2.912, 4.125, 12.228], [4.507, 7.664, 9.367], [10.026, 8.776, 5.186], [5.055, 3.831, 5.92], [5.767, 3.968, 11.496], [8.232, 1.312, 10.179], [8.08, 2.36, 7.626], [4.115, 7.314, 10.911], [9.585, 5.891, 11.413], [9.648, 7.446, 11.918], [10.437, 7.407, 7.384], [5.33, 9.611, 14.849], [5.292, 5.45, 5.853], [2.692, 6.386, 6.204], [2.862, 1.116, 9.434], [8.342, 5.941, 8.812], [5.467, 6.565, 11.594], [9.602, 5.681, 9.788], [0.071, 2.704, 6.545], [8.96, 0.892, 5.568], [1.93, 4.363, 9.696], [0.925, 9.817, 14.644], [0.473, 5.167, 11.855], [9.384, 8.847, 11.165], [9.948, 10.167, 6.036], [8.339, 5.241, 7.372], [8.464, 3.611, 5.354], [7.339, 1.666, 8.874], [7.799, 9.191, 10.81], [9.512, 10.274, 11.99], [3.795, 2.23, 10.304], [4.161, 2.634, 6.538], [5.199, 0.071, 7.687], [8.218, 5.172, 5.753], [0.951, 0.298, 6.033], [2.693, 2.35, 5.866], [10.4, 7.28, 5.754], [2.547, 5.174, 7.297], [3.906, 0.121, 8.665], [10.275, 8.766, 9.798], [8.208, 7.57, 8.653], [5.4, 6.366, 7.22], [3.919, 6.022, 5.169], [6.625, 0.3, 8.394], [1.715, 1.569, 8.195], [2.257, 0.25, 10.694], [4.995, 1.237, 6.561], [9.597, 8.398, 8.384], [3.162, 4.442, 8.625], [3.12, 7.67, 7.098], [1.366, 6.71, 5.352], [6.598, 5.419, 11.208], [6.168, 3.209, 16.523], [1.821, 9.727, 23.826], [1.822, 6.229, 23.831], [9.085, 5.852, 15.663], [3.823, 4.453, 19.729], [1.819, 2.726, 23.827], [6.575, 9.921, 18.525], [0.088, 6.227, 20.122], [3.956, 1.001, 19.741], [2.94, 6.219, 19.82], [2.848, 9.708, 19.871], [5.486, 6.605, 20.128], [3.687, 8.67, 11.68], [4.226, 4.479, 21.817], [8.108, 6.225, 20.019], [9.475, 4.485, 21.816], [2.971, 7.978, 23.402], [5.396, 9.756, 20.13], [0.183, 9.677, 20.053], [9.479, 7.977, 21.817], [0.075, 8.398, 17.671], [2.968, 0.977, 23.399], [6.746, 0.98, 22.014], [0.182, 4.374, 16.143], [0.385, 9.727, 22.297], [5.636, 6.229, 22.301], [3.926, 7.893, 19.715], [9.486, 7.854, 19.642], [9.472, 0.984, 21.814], [1.501, 4.479, 22.012], [9.512, 9.731, 23.765], [9.51, 2.731, 23.767], [7.911, 4.511, 18.086], [9.514, 6.229, 23.773], [7.919, 1.001, 17.892], [8.358, 7.473, 17.912], [1.456, 9.867, 18.349], [9.293, 4.524, 19.703], [6.75, 4.48, 22.011], [4.116, 0.466, 12.669], [0.109, 2.706, 20.133], [3.779, 7.38, 15.411], [4.222, 0.978, 21.817], [7.073, 6.228, 23.83], [4.263, 9.73, 23.775], [0.096, 0.988, 18.109], [6.579, 2.822, 18.543], [8.217, 0.979, 23.399], [2.751, 2.67, 20.096], [4.263, 6.226, 23.77], [8.222, 7.978, 23.401], [1.506, 7.978, 22.011], [2.968, 4.476, 23.401], [7.069, 2.731, 23.828], [6.753, 7.977, 22.013], [5.632, 2.73, 22.301], [7.072, 9.727, 23.827], [9.26, 0.972, 19.648], [0.062, 4.228, 18.074], [5.634, 9.728, 22.302], [8.115, 2.692, 19.876], [8.157, 9.649, 19.704], [0.383, 2.729, 22.298], [1.954, 9.714, 15.965], [8.22, 4.479, 23.4], [1.497, 0.978, 22.01], [1.444, 2.653, 18.481], [0.385, 6.23, 22.301], [5.329, 2.654, 20.184], [6.721, 6.217, 18.538], [4.228, 7.984, 21.82], [4.259, 2.728, 23.769], [6.464, 4.513, 14.101], [9.32, 7.644, 16.185], [7.87, 8.504, 15.561], [5.659, 8.197, 17.871], [5.467, 4.591, 18.601], [3.608, 4.588, 15.016], [4.465, 3.966, 13.437], [4.619, 2.195, 14.519], [1.452, 2.887, 16.213], [6.469, 6.092, 16.384], [5.644, 0.678, 13.936], [5.719, 7.914, 15.783], [2.191, 7.697, 16.172], [6.834, 0.716, 12.356], [1.21, 6.108, 16.199], [0.352, 8.242, 14.93], [7.26, 4.459, 15.697], [2.662, 1.02, 18.092], [3.57, 3.134, 16.14], [8.826, 1.268, 15.931], [2.999, 3.905, 17.954], [8.977, 3.299, 15.655], [5.385, 1.037, 18.238], [2.741, 8.138, 17.91]]}, "structure_after_r2SCAN": {"cell_angstrom": [10.5, 10.5, 29.0], "elements": "O Si O Si O O O Si Si Si Si O O O O O O O Si O O O O O O O O Si Si O O O Si Si Si Si O O O O O Si O Si Si O O Si O O O Si Si Si O O Si O O O O O O O O O O Si Si O O Si O O O O Hf O Hf O Hf O O O O O O O Hf O O O O Hf O Hf Hf Hf Hf Hf O O O O O O O O Hf Hf O O O O O O O O Hf Hf O O Hf O Hf O O Hf O Hf O Hf O O Hf O Hf O Hf Hf O Hf O O O Nb O O O O Sc O O O Nb Sc Nb O O O Nb O Sc Sc O O O O", "tags": "111000110111011110001100110111010010110011110001111000000001000001000001122112111111121221121221221122221211112111222112122222222112112122121122111111111111111111111111", "positions_angstrom": [[8.133, 5.443, 11.891], [3.02, 10.149, 12.012], [6.221, 2.719, 9.278], [8.991, 2.382, 6.273], [5.299, 9.043, 7.172], [9.316, 6.219, 5.187], [7.327, 1.554, 14.67], [8.037, 0.234, 11.353], [4.609, 7.704, 7.755], [2.03, 5.028, 11.21], [5.021, 3.334, 10.125], [1.802, 10.011, 13.114], [9.418, 9.768, 7.534], [10.313, 0.776, 14.673], [7.012, 5.505, 9.632], [2.731, 6.495, 10.974], [4.447, 4.789, 9.558], [3.86, 3.095, 8.06], [1.38, 1.75, 6.632], [6.755, 5.609, 5.179], [2.948, 4.211, 12.202], [4.542, 7.674, 9.363], [10.026, 8.776, 5.186], [5.055, 3.831, 5.92], [5.832, 3.964, 11.458], [8.29, 1.294, 10.13], [8.08, 2.36, 7.626], [4.117, 7.339, 10.893], [9.626, 5.913, 11.375], [9.7, 7.459, 11.901], [10.437, 7.407, 7.384], [5.413, 10.195, 15.092], [5.292, 5.45, 5.853], [2.692, 6.386, 6.204], [2.877, 1.142, 9.411], [8.342, 5.941, 8.812], [5.43, 6.522, 11.599], [9.629, 5.689, 9.756], [0.071, 2.704, 6.545], [8.96, 0.892, 5.568], [1.931, 4.37, 9.688], [0.927, 10.183, 14.464], [0.497, 5.186, 11.841], [9.422, 8.855, 11.149], [9.948, 10.167, 6.036], [8.339, 5.241, 7.372], [8.464, 3.611, 5.354], [7.352, 1.658, 8.868], [7.837, 9.18, 10.79], [9.547, 10.284, 11.958], [3.813, 2.245, 10.29], [4.161, 2.634, 6.538], [5.199, 0.071, 7.687], [8.218, 5.172, 5.753], [0.951, 0.298, 6.033], [2.693, 2.35, 5.866], [10.4, 7.28, 5.754], [2.547, 5.174, 7.297], [3.906, 0.121, 8.665], [10.307, 8.757, 9.781], [8.208, 7.57, 8.653], [5.4, 6.366, 7.22], [3.919, 6.022, 5.169], [6.625, 0.3, 8.394], [1.715, 1.569, 8.195], [2.295, 0.275, 10.661], [4.995, 1.237, 6.561], [9.597, 8.398, 8.384], [3.162, 4.442, 8.625], [3.12, 7.67, 7.098], [1.366, 6.71, 5.352], [6.633, 5.429, 11.202], [6.306, 3.596, 16.262], [1.992, 10.152, 23.535], [1.993, 6.654, 23.539], [9.183, 6.315, 15.587], [3.981, 4.873, 19.458], [1.99, 3.151, 23.535], [6.782, 10.242, 18.258], [0.225, 6.673, 19.823], [4.136, 1.395, 19.444], [3.099, 6.633, 19.546], [3.016, 10.106, 19.547], [5.629, 6.964, 19.876], [3.728, 8.704, 11.664], [4.397, 4.904, 21.526], [8.275, 6.662, 19.669], [9.646, 4.909, 21.524], [3.142, 8.402, 23.111], [5.573, 10.149, 19.849], [0.346, 10.102, 19.77], [9.65, 8.402, 21.526], [0.115, 8.765, 17.449], [3.139, 1.402, 23.108], [6.917, 1.404, 21.722], [0.331, 4.769, 15.857], [0.556, 10.152, 22.006], [5.807, 6.653, 22.01], [4.087, 8.304, 19.404], [9.602, 8.316, 19.38], [9.643, 1.408, 21.523], [1.672, 4.904, 21.721], [9.683, 10.156, 23.474], [9.681, 3.156, 23.475], [8.045, 4.939, 17.788], [9.684, 6.654, 23.481], [8.091, 1.384, 17.613], [8.228, 8.25, 17.718], [1.602, 10.273, 18.058], [9.465, 4.96, 19.403], [6.921, 4.905, 21.72], [4.2, 0.506, 12.653], [0.272, 3.142, 19.855], [3.821, 7.882, 15.035], [4.393, 1.403, 21.525], [7.244, 6.653, 23.538], [4.434, 10.154, 23.483], [0.254, 1.401, 17.84], [6.733, 3.203, 18.275], [8.388, 1.404, 23.107], [2.92, 3.067, 19.82], [4.434, 6.651, 23.479], [8.393, 8.403, 23.11], [1.676, 8.403, 21.719], [3.139, 4.901, 23.109], [7.24, 3.156, 23.536], [6.924, 8.402, 21.721], [5.803, 3.155, 22.009], [7.242, 10.152, 23.536], [9.416, 1.405, 19.379], [0.214, 4.648, 17.785], [5.804, 10.152, 22.01], [8.282, 3.126, 19.582], [8.297, 10.143, 19.543], [0.554, 3.154, 22.006], [1.948, 10.119, 15.784], [8.391, 4.904, 23.109], [1.668, 1.403, 21.719], [1.597, 3.062, 18.224], [0.556, 6.654, 22.01], [5.494, 3.057, 19.898], [6.818, 6.625, 18.28], [4.399, 8.409, 21.528], [4.43, 3.153, 23.478], [6.579, 4.968, 13.889], [9.287, 8.13, 15.98], [7.862, 8.921, 15.238], [5.616, 8.545, 17.69], [5.618, 4.974, 18.32], [3.819, 5.003, 14.915], [4.576, 4.391, 13.304], [4.701, 2.58, 14.274], [1.578, 3.276, 15.958], [6.564, 6.531, 16.156], [5.707, 1.018, 13.86], [5.719, 8.318, 15.614], [2.252, 8.082, 15.888], [6.843, 0.725, 12.263], [1.412, 6.443, 15.788], [0.316, 8.641, 14.764], [7.377, 4.888, 15.487], [2.826, 1.434, 17.807], [3.693, 3.482, 15.948], [8.926, 1.738, 15.677], [3.13, 4.331, 17.7], [9.095, 3.764, 15.361], [5.586, 1.401, 17.973], [2.8, 8.472, 17.625]]}, "run_times": ["melt and quench of 2 cells with the learned potential PET-MAD, 64 runs (168 atoms): 2,104 to 5,550 s each on 4 vCPUs (AMD EPYC, Intel Xeon).", "r²SCAN relaxation, 128 runs (168 atoms): 101 to 1,248 s each on 16 vCPUs (AMD EPYC, Intel Xeon).", "HSE06 single point, 4 runs (168 atoms): 422 to 907 s each on 16 vCPUs (AMD EPYC, Intel Xeon)."]}